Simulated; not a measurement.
{"subject": "A step of wet etching: the Si–Cl bond of SiCl(OH)₂–Cl, attacked in water by H₃O⁺ (hydrolysis), with 3 further water molecules", "context": "The molecule can be a dissolved product of etching. The etchant is met in acid baths. Clusters and etchants are crossed systematically, so this needn't be a workable etch, and one step's rate isn't a film's etch rate.", "cluster_smiles": "O[Si:1](O)(Cl)[Cl:2]", "etchant_smiles": "[OH3+:3]", "numbered_atoms": "1 is the centre, 2 leaves it, and 3 or an atom like it attacks. Protons on N, O, S and halogens are free to move, so the names are of the starting forms.", "total_charge": 1, "method": {"search": "A learned potential (OrbMol-v2), with a correction for the solvent that we fitted to DFT, searched at random for the complexes, intermediates and saddles, with protons passing directly or by way of the other molecules. It kept only paths on which the named etchant breaks the named bond, though a water may bind the centre too, and which leave the cluster's other bonds whole. So an attack by another of the molecules, on another bond or on a capping group may be faster. Most of that search ran on a quicker network that we taught to copy the potential, which then refined the lowest. All structures are closed shells, so no path by way of radicals, or of the solid's own electrons and holes, was searched.", "structures_and_vibrations": "B3LYP-D4 in PySCF, in a C-PCM continuum of water with SMD's radii (but at least 2 Å for metals), then converged the lowest candidates, followed each saddle downhill to both its ends by relaxations in short steps, and gave the vibrations, by differences of its forces. Its basis is def2-SVP on H to F, and def2-TZVP on heavier atoms without the main groups' f functions, with diffuse functions on N, chalcogens and halogens. Every structure, vibration and energy here is from DFT or beyond. ", "energies": "Final energies are single points by PySCF, in the def2-TZVPD basis with density fitting, in SMD's continuum of water at 25 °C, with SMD18's radii for Br and I and at least 2 Å for each metal. Elements past Kr have def2's scalar-relativistic core potentials, and there is no other relativity, no spin–orbit coupling and no counterpoise correction. The second continuum is C-PCM, with 1.2 times the van der Waals radii (1.32 Å for H, and at least 2.4 Å for metals) and no surface tensions. The values in a vacuum are on the same structures. There most ions with two or more negative charges don't bind their last electrons, which only the basis holds in. CCSD(T) is a composite estimate of its basis limit in a vacuum, with ωB97M-V's solvation energy added: Hartree–Fock in quadruple zeta, MP2's correlation extrapolated from triple and quadruple zeta (both by PySCF), and Psi4's DLPNO-CCSD(T) less its local MP2 in triple zeta, with its normal cut-offs, but for a tight one on pairs and looser ones on triples. The bases are jun-cc-pV(n+d)Z for H, B to F and Al to Cl, cc-pwCVnZ for the d block, and aug-cc-pwCVnZ less its highest diffuse shell for the heavier p block, with core potentials from Cu on. The d block's outer cores and the heavier p block's d shells are correlated, and other cores are frozen. On 14 small reactions of ours, the local approximation was 0.014 eV (0.6% of their mean size) from canonical CCSD(T) on average, and at most 0.04 eV (3%), and bound every complex a little too weakly.", "charges_and_bond_orders": "Charges, Wiberg's bond orders (both in intrinsic atomic orbitals) and frontier levels are ωB97M-V's in SMD. Atoms are numbered by their lines in that point's own structure, and angles are in degrees.", "free_energies": "A free energy adds to each method's energy the zero-point and thermal terms of a rigid rotor and harmonic oscillator, with Grimme's free-rotor entropy for soft modes, at 1 mol/L. Each state is the lowest arrangement that was found for it, with no symmetry number or entropy of conformers, so values are for one bond. Changes of conformer and of hydrogen bonds, the moves of protons away from an intermediate's centre or within the reactants' and products' complexes, and a metal's uptake of water are all taken to be fast.", "barriers_and_rates": "The barrier is the largest rise in free energy along the path, from the separate reactants, their complex, or any intermediate that is reached before that rise's top. B3LYP-D4, with estimated thermal terms, judges which minima off the path are so reached. But where such a minimum seemed deep enough to raise the barrier, and its way in lay within about 30 kJ/mol of that top, ωB97M-V at 25 °C settles it for all methods. Every method's barrier is along the path that is lowest by ωB97M-V, which needn't be its own lowest. Rates are Eyring's, with no tunnelling or recrossing. The continuum is that of pure water at 25 °C at every temperature, which is a rough stand-in for a hot or concentrated bath, and its own entropy is counted in the energy. Bringing molecules together costs a gas's entropy here, so a barrier from the separate reactants probably grows too fast with temperature, by roughly 15 kJ/mol in 100 K, and these rates give no reliable activation energy."}, "known_errors": "These calculations missed their check against measurements, in every method. On 31 measured rates of molecules in water, ωB97M-V's barriers are 13 kJ/mol (17%) off on average, which is over a hundredfold in rate. It orders 49 of 53 clearly different pairs of molecules' rates rightly, but its differences are about as far off as the measured ones are large. Against 19 etch rates of Si, Ge and their compounds, each taken as one site's barrier, it's 27 kJ/mol (30%) off, and orders only 16 of 21 clear pairs rightly, so it doesn't predict selectivities. Its 22 activation energies are 30 kJ/mol (51%) too low on average. No molecule tested an oxidation, fluoride's attack on Si, or any bond of Si or Ge but Si–O, and nothing tested HfO₂, ZrO₂, a low-k film or any III–V compound but AlN. H₃O⁺ has to stay beside the bond, and one of its own few waters attacks, so its barrier is probably higher than in a bath. Water's own path also runs in such a bath, so a barrier above water's doesn't mean that this etchant slows the step. In our own tests, three new searches in place of the one, with an earlier and less thorough way of following them up, moved 102 barriers by 4 kJ/mol (6%) on average, 13 of them by over 10, and by at most 26. Converging and vibrating the structures again in a triple-zeta basis on every atom moved 21 smaller cases' barriers by 1.2 kJ/mol (1.4%) on average, and by at most 4. The forces leave out the grid's response. Adding it, on a finer grid, moved 34 structures' free energies by 0.3 kJ/mol on average (0.4% of a typical barrier), and by at most 3.", "separate_reactants": {"about": "The zero of every level is the cluster alone at 1 mol/L, and the etchant together with its waters at 1 mol/L, each in the continuum.", "cluster": {"centre": "Si2", "centre's_charge": 1.62, "centre's_neighbours": [{"atoms": "Si2–Cl5", "group": "Cl, which leaves", "length_ang": 2.059, "bond_order": 0.86, "charge": -0.35, "hydrogen_bonds_accepted": 0}, {"atoms": "Si2–O1", "group": "OH", "length_ang": 1.615, "bond_order": 0.78, "charge": -0.9, "hydrogen_bonds_accepted": 0, "angle_from_the_leaving_atom": 111}, {"atoms": "Si2–O3", "group": "OH", "length_ang": 1.616, "bond_order": 0.78, "charge": -0.9, "hydrogen_bonds_accepted": 0, "angle_from_the_leaving_atom": 111}, {"atoms": "Si2–Cl4", "group": "Cl", "length_ang": 2.059, "bond_order": 0.86, "charge": -0.35, "hydrogen_bonds_accepted": 0, "angle_from_the_leaving_atom": 107}], "highest_filled_eV": -11.418, "lowest_empty_eV": 0.507}, "etchant_with_its_waters": {"molecules": "H₃O⁺ + 3 H₂O", "highest_filled_eV": -12.24, "imaginary_modes_counted_as_real_per_cm": ["30i"]}}, "mechanism": "associative: the centre takes a new group, and the bond breaks afterwards", "lowest_path_found": [{"point": "the reactants' complex", "molecules": "SiH₂O₂Cl₂ + H₃O⁺ + 3 H₂O", "energy_without_thermal_terms_by_ωB97M-V_kJ_per_mol": -37.7, "centre": "Si2", "centre's_charge": 1.6, "centre's_neighbours": [{"atoms": "Si2–Cl5", "group": "Cl, which leaves", "length_ang": 2.058, "bond_order": 0.86, "charge": -0.35, "hydrogen_bonds_accepted": 0}, {"atoms": "Si2–O1", "group": "OH", "length_ang": 1.61, "bond_order": 0.81, "charge": -0.92, "hydrogen_bonds_accepted": 0, "angle_from_the_leaving_atom": 106}, {"atoms": "Si2–O3", "group": "OH", "length_ang": 1.622, "bond_order": 0.77, "charge": -0.9, "hydrogen_bonds_accepted": 1, "angle_from_the_leaving_atom": 111}, {"atoms": "Si2–Cl4", "group": "Cl", "length_ang": 2.059, "bond_order": 0.86, "charge": -0.36, "hydrogen_bonds_accepted": 0, "angle_from_the_leaving_atom": 108}]}, {"point": "saddle 1", "what": "Between the two ends of its descents, Si2–O9 forms.", "unstable_mode_per_cm": "162i", "that_mode_mostly_changes": ["Si2–O9"], "free_energy_at_25_C_kJ_per_mol": {"ωB97M-V": 66.5, "PBE0-D3(BJ)": 69.8, "r²SCAN-D4": 68.1, "LC-ωPBE-D3(BJ)": 71.1, "CCSD(T)": 72.0, "ωB97M-V in C-PCM": 72.2}, "energy_without_thermal_terms_by_ωB97M-V_kJ_per_mol": -5.1, "centre": "Si2", "centre's_charge": 1.59, "centre's_neighbours": [{"atoms": "Si2–Cl5", "group": "Cl, which leaves", "length_ang": 2.072, "bond_order": 0.84, "charge": -0.36, "hydrogen_bonds_accepted": 0}, {"atoms": "Si2–O1", "group": "OH", "length_ang": 1.655, "bond_order": 0.7, "charge": -0.85, "hydrogen_bonds_accepted": 1, "angle_from_the_leaving_atom": 114}, {"atoms": "Si2–O3", "group": "OH", "length_ang": 1.628, "bond_order": 0.78, "charge": -0.89, "hydrogen_bonds_accepted": 0, "angle_from_the_leaving_atom": 118}, {"atoms": "Si2–Cl4", "group": "Cl", "length_ang": 2.125, "bond_order": 0.77, "charge": -0.42, "hydrogen_bonds_accepted": 0, "angle_from_the_leaving_atom": 100}, {"atoms": "Si2–O9", "group": "OH₂", "length_ang": 2.291, "bond_order": 0.21, "charge": -0.73, "hydrogen_bonds_accepted": 0, "angle_from_the_leaving_atom": 83}]}, {"point": "intermediate 1", "what": "an adduct", "molecules": "SiH₄O₃Cl₂ + H₃O⁺ + 2 H₂O", "free_energy_at_25_C_kJ_per_mol": {"ωB97M-V": 58.6, "PBE0-D3(BJ)": 57.5, "r²SCAN-D4": 54.5, "LC-ωPBE-D3(BJ)": 60.4, "CCSD(T)": 64.5, "ωB97M-V in C-PCM": 64.3}, "energy_without_thermal_terms_by_ωB97M-V_kJ_per_mol": -15.4, "centre": "Si2", "centre's_charge": 1.61, "centre's_neighbours": [{"atoms": "Si2–Cl5", "group": "Cl, which leaves", "length_ang": 2.101, "bond_order": 0.81, "charge": -0.39, "hydrogen_bonds_accepted": 0}, {"atoms": "Si2–O1", "group": "OH", "length_ang": 1.666, "bond_order": 0.69, "charge": -0.85, "hydrogen_bonds_accepted": 1, "angle_from_the_leaving_atom": 116}, {"atoms": "Si2–O3", "group": "OH", "length_ang": 1.644, "bond_order": 0.75, "charge": -0.9, "hydrogen_bonds_accepted": 0, "angle_from_the_leaving_atom": 118}, {"atoms": "Si2–Cl4", "group": "Cl", "length_ang": 2.246, "bond_order": 0.64, "charge": -0.5, "hydrogen_bonds_accepted": 0, "angle_from_the_leaving_atom": 93}, {"atoms": "Si2–O8", "group": "OH₂", "length_ang": 1.873, "bond_order": 0.4, "charge": -0.69, "hydrogen_bonds_accepted": 0, "angle_from_the_leaving_atom": 91}]}, {"point": "saddle 2", "what": "Between the two ends of its descents, Si2–Cl5 breaks and H20 moves from O3 to O9.", "unstable_mode_per_cm": "340i", "that_mode_mostly_changes": ["O3–H20", "O9–H20"], "free_energy_at_25_C_kJ_per_mol": {"ωB97M-V": 61.6, "PBE0-D3(BJ)": 57.9, "r²SCAN-D4": 53.3, "LC-ωPBE-D3(BJ)": 63.1, "CCSD(T)": 69.3, "ωB97M-V in C-PCM": 71.6}, "energy_without_thermal_terms_by_ωB97M-V_kJ_per_mol": -4.6, "centre": "Si2", "centre's_charge": 1.63, "centre's_neighbours": [{"atoms": "Si2–Cl5", "group": "Cl, which leaves", "length_ang": 2.359, "bond_order": 0.54, "charge": -0.57, "hydrogen_bonds_accepted": 0}, {"atoms": "Si2–O1", "group": "OH", "length_ang": 1.677, "bond_order": 0.67, "charge": -0.83, "hydrogen_bonds_accepted": 1, "angle_from_the_leaving_atom": 88}, {"atoms": "Si2–O3", "group": "OH", "length_ang": 1.758, "bond_order": 0.52, "charge": -0.79, "hydrogen_bonds_accepted": 1, "angle_from_the_leaving_atom": 177}, {"atoms": "Si2–Cl4", "group": "Cl", "length_ang": 2.106, "bond_order": 0.8, "charge": -0.39, "hydrogen_bonds_accepted": 0, "angle_from_the_leaving_atom": 90}, {"atoms": "Si2–O7", "group": "OH", "length_ang": 1.647, "bond_order": 0.75, "charge": -0.9, "hydrogen_bonds_accepted": 0, "angle_from_the_leaving_atom": 89}], "other_changing_bonds": [{"atoms": "O3–H20", "length_ang": 1.238, "bond_order": 0.38}, {"atoms": "O9–H20", "length_ang": 1.174, "bond_order": 0.45}], "other_imaginary_modes_counted_as_real_per_cm": ["14i"]}, {"point": "the products' complex", "molecules": "SiH₃O₃Cl + Cl⁻ + 2 H₃O⁺ + H₂O", "energy_without_thermal_terms_by_ωB97M-V_kJ_per_mol": -49.6, "centre": "Si2", "centre's_charge": 1.79, "centre's_neighbours": [{"atoms": "Si2–Cl5", "group": "Cl, which leaves", "length_ang": 4.005, "bond_order": 0, "charge": -0.68, "hydrogen_bonds_accepted": 3}, {"atoms": "Si2–O1", "group": "OH", "length_ang": 1.613, "bond_order": 0.8, "charge": -0.91, "hydrogen_bonds_accepted": 0}, {"atoms": "Si2–O3", "group": "OH", "length_ang": 1.641, "bond_order": 0.71, "charge": -0.87, "hydrogen_bonds_accepted": 1}, {"atoms": "Si2–Cl4", "group": "Cl", "length_ang": 2.044, "bond_order": 0.9, "charge": -0.34, "hydrogen_bonds_accepted": 0}, {"atoms": "Si2–O6", "group": "OH", "length_ang": 1.645, "bond_order": 0.71, "charge": -0.87, "hydrogen_bonds_accepted": 1}]}], "barrier": {"range_over_the_methods_kJ_per_mol": 5.7, "that_range_as_percent_of_ωB97M-V's_barrier": 9, "by_ωB97M-V_it_runs": "from the separate reactants to saddle 1", "its_parts_by_ωB97M-V_kJ_per_mol": {"energy_in_a_vacuum": 14.9, "the_continuum": -20.0, "zero_point_energy": 14.6, "thermal_enthalpy": -3.8, "minus_T_times_entropy": 60.7}, "the_same_rise_by_the_structures'_B3LYP-D4_kJ_per_mol": 73.0}, "rates": [{"celsius": 25, "barrier_by_ωB97M-V_kJ_per_mol": 66.5, "log10_of_the_rate_per_second_with_1_mol_per_L_of_etchant": {"ωB97M-V": 1.2, "PBE0-D3(BJ)": 0.6, "r²SCAN-D4": 0.9, "LC-ωPBE-D3(BJ)": 0.3, "CCSD(T)": 0.2, "ωB97M-V in C-PCM": 0.1}, "log10_of_the_dilute_rate_constant_from_the_separate_reactants_by_ωB97M-V_L_per_mol_s": 1.2}, {"celsius": 80, "barrier_by_ωB97M-V_kJ_per_mol": 77.5, "log10_of_the_rate_per_second_with_1_mol_per_L_of_etchant": {"ωB97M-V": 1.4, "PBE0-D3(BJ)": 0.9, "r²SCAN-D4": 1.1, "LC-ωPBE-D3(BJ)": 0.7, "CCSD(T)": 0.6, "ωB97M-V in C-PCM": 0.5}}, {"celsius": 160, "barrier_by_ωB97M-V_kJ_per_mol": 93.6, "log10_of_the_rate_per_second_with_1_mol_per_L_of_etchant": {"ωB97M-V": 1.7, "PBE0-D3(BJ)": 1.3, "r²SCAN-D4": 1.5, "LC-ωPBE-D3(BJ)": 1.1, "CCSD(T)": 1.0, "ωB97M-V in C-PCM": 0.8}}], "net_reaction": {"about": "That bond's reaction with the neutral reagent, between separate molecules in the continuum with no explicit water, each at 1 mol/L but for water, which is pure. Against eight measured equilibria, ωB97M-V's net reactions are 28 kJ/mol (109%) too favourable for the four in which HF replaces a borate's OH, and 6 (47%) off on average for the rest.", "smiles": "O + O[Si](O)(Cl)Cl >> Cl + O[Si](O)(O)Cl", "free_energy_at_25_C_kJ_per_mol": {"ωB97M-V": -17.5, "PBE0-D3(BJ)": -12.1, "r²SCAN-D4": -17.0, "LC-ωPBE-D3(BJ)": -15.7, "CCSD(T)": -17.0, "ωB97M-V in C-PCM": -23.8}, "energy_without_thermal_terms_by_ωB97M-V_kJ_per_mol": -4.0}, "other_saddles_or_held_points": {"about": "These are the structures' own B3LYP-D4 energies, with no thermal terms, above the reactants' complex. None is on the paths above.", "list": [{"between": ["intermediate 1", "an adduct"], "is_a_saddle": true, "energy_kJ_per_mol": 65.5, "changing_bonds_ang": ["O–H 1.26", "O–H 1.16"]}, {"between": ["the reactants' complex", "an adduct"], "is_a_saddle": true, "energy_kJ_per_mol": 75.3, "changing_bonds_ang": ["Si–O 2.17", "O–H 1.33", "O–H 1.11"]}]}, "starts_in_the_search": 10626, "series": ["Si–Cl, with OH or Cl on the centre, in which what changes is the number of Cl groups on the centre", "SiCl(OH)₂–Cl with each etchant"], "structures_ang": {"the separate cluster": ["O -0.003 -1.435 -0.585", "Si -0.034 0.026 0.104", "O 0.515 1.027 -1.039", "Cl 1.144 0.091 1.791", "Cl -1.937 0.537 0.700", "H -0.291 -2.225 -0.101", "H 0.605 1.978 -0.870"], "the reactants' complex": ["O 1.833 -1.232 0.436", "Si 0.801 -1.314 1.670", "O -0.312 -0.135 1.707", "Cl -0.266 -3.075 1.668", "Cl 1.956 -1.285 3.373", "O -2.458 -0.221 -0.124", "O 0.923 -0.934 -2.089", "O -0.725 1.013 -1.507", "O 0.388 2.209 0.557", "H 1.507 -1.155 -0.500", "H -0.041 0.771 1.398", "H -1.920 -0.276 0.695", "H -3.246 0.293 0.111", "H 0.461 -1.721 -2.426", "H -0.080 0.288 -1.798", "H 1.615 -0.740 -2.743", "H -0.253 1.555 -0.798", "H -1.497 0.531 -1.005", "H -0.027 3.034 0.860", "H 1.341 2.393 0.515"], "saddle 1": ["O 0.906 -1.285 -0.600", "Si 2.053 -0.102 -0.443", "O 3.020 0.327 -1.681", "Cl 3.512 -1.181 0.663", "Cl 1.556 1.360 0.938", "O -1.883 1.588 -0.485", "O -1.566 -0.873 0.279", "O -1.367 -0.938 2.814", "O 0.519 1.002 -1.737", "H 1.166 -2.168 -0.287", "H 2.643 0.927 -2.344", "H -1.775 0.087 0.018", "H -2.644 1.785 -1.057", "H -1.903 2.256 0.220", "H -0.656 -1.071 -0.096", "H -1.484 -0.914 1.310", "H -1.550 -1.818 3.183", "H -0.460 -0.731 3.094", "H -0.317 1.290 -1.299", "H 0.230 0.460 -2.490"], "intermediate 1": ["O 0.137 -1.171 1.035", "Si 1.739 -0.845 0.716", "O 2.659 0.266 1.504", "Cl 2.428 -2.543 2.015", "Cl 2.516 -1.704 -1.037", "O -1.839 0.487 1.407", "O -0.517 0.262 -2.272", "O 1.074 0.616 -0.249", "O -2.608 1.215 -0.810", "H -0.031 -1.980 1.546", "H 3.256 -0.084 2.182", "H -1.935 0.868 -1.450", "H -1.051 -0.135 1.268", "H -1.519 1.261 1.904", "H -0.590 -0.666 -2.552", "H -0.254 0.754 -3.068", "H 1.711 1.318 -0.467", "H 0.474 0.468 -1.055", "H -3.452 0.797 -1.048", "H -2.198 0.819 0.430"], "saddle 2": ["O -0.968 0.908 1.187", "Si -0.053 -0.211 2.037", "O 1.317 0.023 0.959", "Cl 0.991 0.552 3.699", "Cl -1.950 -0.584 3.388", "O -0.531 1.881 -1.106", "O -0.012 -1.819 1.684", "O -0.201 -0.112 -2.703", "O 1.659 -1.174 -1.106", "H -1.868 1.061 1.519", "H 1.695 0.913 0.885", "H -1.293 2.431 -1.367", "H -0.702 -2.349 2.111", "H 1.529 -2.128 -0.967", "H -0.446 1.110 -1.775", "H -0.717 1.488 -0.162", "H -1.002 -0.647 -2.841", "H 0.109 0.134 -3.592", "H 0.963 -0.872 -1.757", "H 1.480 -0.606 -0.094"], "the products' complex": ["O -1.756 -0.413 -2.085", "Si -1.010 -1.578 -1.255", "O -1.374 -1.393 0.334", "Cl -1.669 -3.376 -1.969", "Cl -0.623 2.408 -1.268", "O 0.630 -1.500 -1.344", "O 1.399 0.882 2.111", "O 1.770 0.751 -0.463", "O -1.107 1.033 1.402", "H -1.470 0.524 -1.941", "H -1.069 -2.047 0.986", "H 1.452 -0.157 -0.758", "H 1.089 -1.764 -2.160", "H -1.034 1.601 0.568", "H 1.065 1.402 -0.787", "H 1.653 0.103 2.635", "H 1.793 1.650 2.561", "H 1.732 0.776 0.554", "H -0.170 1.000 1.798", "H -1.301 0.098 1.080"]}, "run_times": ["search by a learned potential (OrbMol-v2) plus a model of solvation, 2 runs (13 to 20 atoms): 310 to 1,580 s each on 16 vCPUs (AMD EPYC).", "convergence of saddles, with the descents to their ends, by B3LYP-D4 in C-PCM water, in PySCF, 4 runs (20 atoms): 340 to 870 s each on 8 vCPUs (AMD EPYC).", "relaxation of the lowest candidates by B3LYP-D4 in C-PCM water, in PySCF, 3 runs (20 atoms): 253 to 284 s each on 8 vCPUs (AMD EPYC).", "vibrations by B3LYP-D4 in C-PCM water, in PySCF, 5 runs (20 atoms): 274 to 490 s each on 16 vCPUs (AMD EPYC, Intel Xeon).", "search by a learned potential (OrbMol-v2) plus a model of solvation, 4 runs (2 to 8 atoms): 9 to 157 s each on 4 vCPUs (AMD EPYC, Intel Xeon).", "relaxation of the lowest candidates by B3LYP-D4 in C-PCM water, in PySCF, 5 runs (2 to 13 atoms): 16 to 107 s each on 4 vCPUs (AMD EPYC).", "vibrations by B3LYP-D4 in C-PCM water, in PySCF, 5 runs (2 to 13 atoms): 7 to 149 s each on 4 vCPUs (AMD EPYC, Intel Xeon).", "def2-TZVPD single points in PySCF, in four functionals in SMD water, and in ωB97M-V also in C-PCM and a vacuum, 10 runs (2 to 20 atoms): 9 to 495 s each on 4 vCPUs (AMD EPYC)."]}